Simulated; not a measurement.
{"formula": "EuZn2", "space_group": "Imma", "property": "electric field gradients and quadrupole couplings", "method": {"name": "r²SCAN", "program": "dft", "known_error": "In our tests on 74 crystals, none a known magnet or with a U, 83 quadrupole couplings lay typically 10% from the measured ones, but small ones can be far off, and in four salts with nearly degenerate d orbitals Fe's Mössbauer splittings were mostly 1.6 to 3 times too large."}, "notes": ["The gradients are for atoms at rest. Vzz is the tensor's principal value of largest size. A coupling is the size of eQVzz/h, for the isotope's tabulated quadrupole moment Q (Stone, IAEA, INDC(NDS)-0833, 2021).", "Spin–orbit coupling is left out, which can move the gradients at and beside Eu. In our tests it moved some heavy elements' by next to nothing, and Bi's in Bi₂Se₃ by over half.", "We haven't compared a gradient at Eu with measurement, so the known error doesn't cover it.", "The remaining notes are on the crystal's structure and ground state.", "r²SCAN puts Eu's filled 4f levels too high, which narrows the gap of a compound of divalent Eu or closes it, and its volume can be 5% too small.", "A non-collinear magnetic order, of which none was calculated, may be lower.", "r²SCAN can choose the wrong magnetic order in a metal."], "caution": "Some of these results are doubtful; see the notes after them.", "structure": {"cell": {"a": 4.624, "b": 7.508, "c": 7.46}, "sites": [["Eu", "4e", 0, 0.25, 0.0511], ["Zn", "8h", 0, 0.0652, 0.6632]], "relaxed_in": "r²SCAN", "starting_structure": "a calculated one from the Materials Project"}, "values": {"sites": {"Eu": {"Vzz_1e21_V_per_m2": 5.8, "asymmetry": 0.21, "isotope": "151Eu", "quadrupole_coupling_size_MHz": 127, "highest_NQR_line_MHz": 37.6}, "Zn": {"Vzz_1e21_V_per_m2": 2.32, "asymmetry": 0.47, "isotope": "67Zn", "quadrupole_coupling_size_MHz": 6.86, "highest_NQR_line_MHz": 1.98}}}, "ground_state": {"method": "r²SCAN", "program": "dft", "energy_above_hull_meV_per_atom": 0, "magnetic_order": "antiferromagnetic", "kind_of_order_is_decided_in_this_method": false}, "notes_on_the_results": {"notes": ["At Eu, a coarser mesh of k-points may change the gradient by up to a quarter, or by 0.04 × 10²¹ V/m² where it is small.", "The gradients are those of the magnetic state, whose order, uneven filling of the orbitals or slight distortion can give a site a gradient or an asymmetry that the structure's symmetry forbids. Where it makes a site's atoms differ, the largest is given. Vzz runs from +2.08 to +2.32 at Zn. An NQR line leaves out the hyperfine field of that order, which would split it.", "The remaining notes are on the crystal's structure and ground state.", "Learned potentials relaxed some other structures of this formula and put them higher, and DFT didn't calculate them, so one may still be lower.", "The magnetic order is undecided, since the lowest states are too close to rank with confidence.", "In its magnetic order, a distortion strains the crystal by up to 0.7% and shifts atoms by up to 0.01 Å, which is averaged out in the structure that is given."]}, "run_times": {"this_property": ["r²SCAN single point with electric field gradients, 2 runs (12 atoms, spin-polarised): 90 s (420 k-points) and 4.0 min (847 k-points) on 16 vCPUs (AMD EPYC)."]}}